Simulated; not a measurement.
{"formula": "Li3RuO4", "space_group": "P2/c", "property": "magnetocrystalline anisotropy and orbital moments", "method": {"name": "r²SCAN with spin–orbit coupling, in the projected form, by second variation", "program": "dft", "known_error": "On insulators with first-row d³ or high-spin d⁵ ions in our tests, it missed the measured anisotropy by up to 0.35 meV per magnetic atom. On eight of those in the DFT code, second variation missed by up to 0.13 meV, which was half of that crystal's measured value, and gave the wrong sign for one with a tiny anisotropy. r²SCAN has no unique form for spins that can tilt. On 60 random magnets with small cells, in the DFT code but with older PAW data and coarser k-meshes, the spin–orbit part in its multicollinear form, which we trust less, differed from the projected form's by a median of 21%, and had the other sign for 6. In the projected form, second variation came within 10% of self-consistent runs for 56 of the 58 of those that had both."}, "notes": ["With 4d and 5d ions we have set three insulators against measurements, whose sizes are uncertain by a factor of two or three. For SrRu₂O₆ and NaOsO₃ r²SCAN gave the measured easy axis, but a smaller size, by up to about five times, or fifteen with canting left out. For (NH₄)₂ReF₆, with rubidium standing in for its ammonium, it gave about twice the size that a powder's susceptibility suggests, and the other sign.", "The anisotropy is for 0 K, and includes the dipolar energy. We haven't tested the orbital moments against measurements.", "An element's sites are numbered as they come in the structure.", "The remaining notes are on the crystal's structure and ground state.", "r²SCAN can choose the wrong magnetic order, or give one to a crystal that really has none."], "caution": "Some of these results are doubtful; see the notes after them.", "structure": {"cell": {"a": 5.085, "b": 5.857, "c": 5.077, "beta": 110.24}, "sites": [["Li", "2e", 0, 0.1051, 0.25], ["Li", "2e", 0, 0.6345, 0.25], ["Li", "2f", 0.5, 0.879, 0.25], ["Ru", "2f", 0.5, 0.3553, 0.25], ["O", "4g", 0.2574, 0.1377, 0.0198], ["O", "4g", 0.2748, 0.3893, 0.4939]], "relaxed_in": "r²SCAN", "starting_structure": "a measured one from the Crystallography Open Database"}, "values": {"anisotropy_constant_MJ_per_m3": 0.18, "anisotropy_energy_meV_per_magnetic_atom": 0.078, "easy_axis": "b", "hard_axis": "[0.48 0 1]", "direction_is_clear_of_the_known_error": false, "orbital_moments_μB": {"spins along b": {"Ru": -0.015, "O1": 0.005, "O2": 0.005}, "spins along [1 0 −0.16]": {"Ru": -0.013, "O1": 0.009, "O2": -0.003}}}, "ground_state": {"method": "r²SCAN", "program": "dft", "energy_above_hull_meV_per_atom": 0, "magnetic_order": "antiferromagnetic"}, "notes_on_the_results": {"notes": ["In the calculated order, spins are opposed in all of the Ru–Ru pairs at 3.05 Å. The real crystal's pattern can be another.", "Spin–orbit coupling is added to the collinear state by second variation. In r²SCAN the spin moments within atomic spheres are Ru ±1.44, O1 ±0.23, O2 ±0.06 μB. Without spin–orbit coupling, and on a rough k-mesh, the gap is about 1.5 eV.", "The easiest direction comes out as b. Spins along [1 0 −0.16] cost 0.078 meV per magnetic atom more, and along [0.48 0 1], the hardest, 0.624. The barrier between the first two is K = 0.177 MJ/m³. In our tests on insulators semilocal functionals have missed by as much as this K, so which direction is easiest is in some doubt.", "In meV per magnetic atom, the energy along [1 0 −0.16] less that along b is made of +0.083 from spin–orbit coupling in second variation and −0.005 from the dipolar fields between the atoms (without a sample's shape). Half the change in each element's spin–orbit energy is Li +0.000, Ru +0.115, O −0.020. That splits what two elements cause together equally between them, and would add up to the first part if second order were exact.", "Orbital moments are means over a site's atoms, projected on orthogonalised (Löwdin) atomic orbitals, in second variation, and positive where parallel to the atom's spin.", "The dipolar part is summed over the spin density of the run without spin–orbit coupling. It leaves out each atom's field on itself, taking an atom to be all the points that lie nearest to it.", "In its projected form, r²SCAN sees the spin density only along the direction that is being tested, so a tilt of the spins away from that direction has no exchange field.", "The finest k-mesh has 288 points, with a smearing of 0.05 eV. The directions are compared by their free energies at that smearing. The PAW data and the cutoff, of 594 eV, are the defaults of the DFT code.", "The remaining notes are on the crystal's structure and ground state.", "Without a U, the gap in r²SCAN of a compound with moments on an open d shell can be several times too narrow.", "The ground state leaves out spin–orbit coupling, which is strong on Ru, and can change or remove the moments, and with them the order and any gap."]}, "run_times": {"this_property": ["r²SCAN single point (32 atoms, 36 k-points, spin-polarised): 29 s on 4 vCPUs (Intel Xeon).", "NumPy and SciPy, dipolar sum over the spin density: 28 s on 4 vCPUs (Intel Xeon).", "r²SCAN single point with force-theorem magnetic anisotropy, continued from the converged state, 2 runs (32 atoms, 36 k-points, spin-polarised): 2.8 min and 8.3 min (288-point k-mesh for the non-self-consistent bands) on 4 vCPUs (Intel Xeon).", "Together these used 48 vCPU-minutes."]}}